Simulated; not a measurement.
{"material": "amorphous SiO₂/largely crystalline HfO₂ with an oxide layer of 75% Ti and 25% Li", "family": "dipole layers between amorphous silica and largely crystalline hafnia", "design": {"dopant": "Li", "codopant": "Ti", "share": 75}, "added_cations_1e14_per_cm2": {"Li": 1.81, "Ti": 5.44}, "method": "Learned potentials made this structure. NEP89 quenched the two films, and PET-MAD relaxed them, and then, with every mass set to 25 u, melted the middle of the stack at 5000 K, held it at 3200 K for 4.5 ps, cooled it to 1400 K in 9 ps and then to 100 K, and relaxed it. r²SCAN at 500 eV (PAW, Γ point, dipole correction) then relaxed it for up to 12 steps, towards 0.12 eV/Å. Atoms tagged 0 stayed where the potentials put them, and those tagged 2 moved as one body. The undoped stacks' and crystalline oxides' values were calculated beforehand in the DFT code, with the same PAW files. A threshold shift is the vacuum step of a blank, which is the same stack with a layer of HfO₂, less this stack's.", "check_against_measurements": "This method missed its check: for six elements, differences between mean shifts were 0.32 V off, where 0.25 was allowed and predicting no change gives 0.44. That supports a large change's direction, and not its size. The other quantities are unchecked. No measured shift was compared for Li. Measured with Ti alone, in other stacks: about +0.25 V for 1 nm of its oxide (Maeng et al., Applied Physics Letters 96, 082905, 2010).", "limits": "There is no silicon channel, gate metal or fixed charge, and the layer was put at the interface by hand. The potentials have no explicit long-range electrostatics. PET-MAD's energies favour large dipoles more than r²SCAN's do, so it probably exaggerates differences between layers. The slab's free faces can set its gap. The melt's height is fixed by an assumed volume for each oxide, which the added thickness mostly repeats.", "note": "This is one small glass. Its step scatters from glass to glass by 0.6 to 1.2 V, depending on the layer, so only the mean of many is a prediction. A state's shares are as the DFT code divides it among the atoms, and another division would give other shares.", "zero_of_the_shifts": "The blank only adds HfO₂ to HfO₂, which should shift nothing, yet its vacuum step lies 0.26 ± 0.05 V from that of the stack with no layer, for an unknown cause. So the zero of these shifts is unsure by about that much, and those from the blank were mostly more negative than the measured ones.", "threshold_shift_of_all_cells_V": {"mean": -0.454, "standard_error": 0.077, "cells": 128, "mean_from_the_stack_with_no_layer": -0.189}, "r2SCAN": {"vacuum_step_hafnia_less_silica_eV": -0.821, "slab_gap_eV": 3.258, "highest_filled_state_shares": {"O": 0.95, "Si": 0.0, "Hf": 0.05, "Ti": 0.0, "Li": 0.0}, "lowest_empty_state_shares": {"O": 0.18, "Si": 0.0, "Hf": 0.03, "Ti": 0.79, "Li": 0.0}, "threshold_shift_V": -0.881, "largest_force_left_eV_per_angstrom": 0.057, "dopants": {"Li": {"effective_coordination_number": 2.98, "oxygen_bond_angstrom": 1.903, "share_of_its_oxygens_on_Si": 0.0, "share_of_its_oxygens_on_Hf": 1.0}, "Ti": {"effective_coordination_number": 4.7, "oxygen_bond_angstrom": 1.897, "share_of_its_oxygens_on_Si": 0.36, "share_of_its_oxygens_on_Hf": 0.56}}, "Si_O_Si_bridges": 39, "oxygens_on_one_Si": 17, "O_O_bonds": 0}, "structure_from_the_learned_potentials": {"cell_angstrom": [10.5, 10.5, 28.0], "elements": "O O O O O Si Si Si Si O Si Si O O O O O O O O Si Si O O Si Si O O O O Si O O Si Si O O Si O O Si Si Si Si O Si O O O O O O Si Si O O O Si O O O O O Si O O O O O Si O O Hf O Hf Hf Hf Hf O O O O O O O O O O O Hf O O O O O O O O O O O O O O Hf Hf Hf O O O O O Hf Hf Hf O O O O O Hf Hf Hf Hf Hf Hf O Hf O Hf Hf O O O O O Hf Hf O O Hf O O O O O O O Ti Ti O Ti O O O Ti O Li Ti Li O O O O Ti", "tags": "011010011110010011100101011000111100001111111011100001110000000000111001221111211121211221222121121212211212212121211212122122221122111121222112111111111111111111111", "positions_angstrom": [[1.5, 6.109, 8.42], [9.734, 6.63, 9.834], [9.492, 2.888, 13.265], [9.453, 1.032, 5.093], [7.238, 4.394, 13.322], [4.208, 8.184, 6.098], [9.647, 2.476, 5.888], [8.804, 4.297, 13.126], [2.102, 8.945, 10.828], [3.376, 9.559, 10.041], [8.046, 3.741, 9.177], [3.072, 6.487, 8.287], [7.533, 4.379, 7.79], [2.679, 7.704, 11.688], [8.498, 3.562, 5.475], [2.8, 2.696, 7.412], [1.948, 1.689, 9.526], [4.154, 5.659, 12.122], [4.883, 5.999, 15.234], [9.347, 2.106, 7.451], [7.524, 4.675, 6.203], [9.365, 6.496, 11.398], [7.769, 8.031, 7.532], [2.958, 0.839, 13.939], [6.704, 9.218, 7.562], [0.338, 7.204, 8.785], [7.861, 1.702, 11.666], [3.265, 4.152, 5.328], [8.193, 6.123, 5.819], [9.105, 8.671, 5.292], [1.676, 10.447, 13.532], [4.12, 3.072, 11.465], [9.07, 0.531, 9.557], [8.938, 0.661, 11.169], [9.963, 10.041, 5.605], [0.976, 9.902, 5.085], [5.645, 8.907, 6.377], [2.952, 1.328, 8.277], [5.506, 0.404, 10.965], [10.219, 2.624, 15.592], [0.303, 6.311, 13.863], [4.118, 7.041, 11.28], [9.686, 1.736, 14.386], [1.361, 8.217, 15.721], [1.036, 8.444, 9.64], [2.338, 2.895, 5.856], [8.45, 9.712, 11.674], [3.86, 6.659, 9.705], [1.687, 5.527, 13.951], [3.351, 7.867, 7.452], [0.69, 3.065, 5.724], [9.98, 10.101, 7.227], [4.397, 5.188, 5.966], [4.83, 10.172, 9.698], [5.876, 9.16, 8.976], [1.833, 4.368, 16.944], [5.934, 4.643, 5.763], [2.359, 10.478, 5.7], [3.961, 5.355, 7.535], [3.424, 9.337, 5.278], [2.252, 0.192, 7.333], [2.692, 1.472, 5.106], [4.458, 0.77, 8.541], [8.807, 7.499, 6.425], [10.143, 7.243, 7.288], [4.354, 6.725, 5.352], [1.587, 9.978, 11.962], [0.002, 7.039, 12.455], [9.567, 3.511, 9.536], [9.003, 0.622, 8.008], [7.481, 0.161, 7.579], [5.379, 7.999, 11.67], [3.823, 4.819, 22.486], [4.973, 3.068, 22.911], [7.877, 8.353, 18.771], [2.998, 5.32, 15.583], [5.769, 4.249, 14.655], [9.048, 5.964, 16.44], [10.223, 3.078, 22.915], [9.405, 4.518, 17.644], [3.844, 3.004, 18.899], [1.337, 1.233, 17.347], [2.531, 3.076, 22.861], [1.188, 8.947, 17.146], [5.293, 4.819, 21.097], [6.806, 2.972, 19.186], [6.793, 8.524, 17.015], [5.292, 8.321, 21.094], [10.219, 10.077, 22.91], [0.278, 3.041, 17.403], [7.777, 10.075, 22.86], [7.819, 8.325, 20.903], [5.294, 1.322, 21.092], [4.302, 8.281, 17.533], [2.528, 10.072, 22.857], [6.489, 10.013, 19.241], [0.282, 0.659, 13.919], [2.572, 1.328, 20.902], [3.903, 10.093, 19.062], [2.57, 8.326, 20.898], [5.424, 3.011, 16.075], [4.97, 10.071, 22.907], [4.968, 6.569, 22.909], [8.257, 0.992, 14.629], [5.971, 2.223, 11.602], [1.158, 10.078, 21.384], [2.817, 1.296, 18.751], [7.821, 4.824, 20.905], [10.219, 6.574, 22.911], [4.164, 5.428, 17.624], [7.776, 6.578, 22.86], [5.677, 2.263, 13.586], [6.412, 3.072, 21.385], [4.561, 1.347, 15.055], [1.161, 3.078, 21.386], [1.339, 10.071, 19.287], [6.556, 6.706, 19.029], [7.823, 1.327, 20.904], [5.53, 10.183, 15.368], [7.78, 3.075, 22.862], [2.733, 4.675, 18.827], [3.821, 8.32, 22.483], [9.071, 8.324, 22.488], [5.631, 6.737, 17.138], [6.407, 6.571, 21.386], [9.074, 4.824, 22.489], [2.527, 6.576, 22.853], [3.826, 1.321, 22.486], [1.298, 3.145, 19.253], [7.705, 1.24, 18.814], [6.409, 10.073, 21.385], [0.042, 8.326, 21.098], [9.273, 9.877, 16.419], [4.056, 0.914, 17.045], [9.468, 1.681, 18.093], [3.7, 3.888, 14.19], [9.075, 1.327, 22.489], [2.574, 8.473, 18.734], [0.044, 1.33, 21.098], [2.572, 4.821, 20.9], [1.156, 6.575, 21.382], [9.216, 7.262, 17.841], [1.71, 9.093, 14.444], [0.042, 4.825, 21.096], [2.477, 7.138, 16.042], [9.123, 9.952, 19.064], [7.148, 5.572, 16.209], [10.399, 1.377, 11.398], [5.238, 10.011, 17.572], [3.13, 4.176, 12.366], [1.504, 3.796, 11.476], [7.553, 10.082, 15.544], [0.057, 7.258, 15.225], [6.871, 0.654, 17.095], [6.799, 3.458, 10.071], [7.099, 8.606, 12.312], [9.254, 4.911, 11.707], [7.944, 4.56, 19.057], [10.38, 10.418, 17.773], [5.393, 3.256, 17.936], [7.942, 7.097, 11.786], [1.875, 6.604, 19.179], [7.362, 8.835, 14.056], [9.508, 5.331, 14.271], [0.646, 2.656, 10.413]]}, "structure_after_r2SCAN": {"cell_angstrom": [10.5, 10.5, 28.0], "elements": "O O O O O Si Si Si Si O Si Si O O O O O O O O Si Si O O Si Si O O O O Si O O Si Si O O Si O O Si Si Si Si O Si O O O O O O Si Si O O O Si O O O O O Si O O O O O Si O O Hf O Hf Hf Hf Hf O O O O O O O O O O O Hf O O O O O O O O O O O O O O Hf Hf Hf O O O O O Hf Hf Hf O O O O O Hf Hf Hf Hf Hf Hf O Hf O Hf Hf O O O O O Hf Hf O O Hf O O O O O O O Ti Ti O Ti O O O Ti O Li Ti Li O O O O Ti", "tags": "011010011110010011100101011000111100001111111011100001110000000000111001221111211121211221222121121212211212212121211212122122221122111121222112111111111111111111111", "positions_angstrom": [[1.5, 6.109, 8.42], [9.726, 6.48, 9.801], [9.321, 2.67, 13.262], [9.453, 1.032, 5.093], [6.973, 3.993, 13.12], [4.208, 8.184, 6.098], [9.647, 2.476, 5.888], [8.563, 4.026, 13.009], [2.043, 8.883, 10.806], [3.321, 9.516, 10.028], [8.014, 3.67, 9.157], [3.072, 6.487, 8.287], [7.533, 4.379, 7.79], [2.608, 7.631, 11.655], [8.498, 3.562, 5.475], [2.8, 2.696, 7.412], [1.93, 1.628, 9.517], [4.047, 5.573, 12.115], [4.653, 5.653, 15.215], [9.347, 2.106, 7.451], [7.524, 4.675, 6.203], [9.246, 6.294, 11.327], [7.769, 8.031, 7.532], [2.705, 0.571, 14.03], [6.704, 9.218, 7.562], [0.307, 7.152, 8.788], [7.796, 1.528, 11.636], [3.265, 4.152, 5.328], [8.193, 6.123, 5.819], [9.105, 8.671, 5.292], [1.442, 10.197, 13.552], [4.099, 2.994, 11.369], [9.089, 0.458, 9.546], [8.921, 0.529, 11.158], [9.963, 10.041, 5.605], [0.976, 9.902, 5.085], [5.645, 8.907, 6.377], [2.952, 1.328, 8.277], [5.426, 0.338, 10.981], [9.876, 2.311, 15.606], [0.053, 5.992, 13.833], [4.048, 6.962, 11.287], [9.421, 1.465, 14.344], [1.125, 7.869, 15.652], [0.962, 8.406, 9.634], [2.338, 2.895, 5.856], [8.461, 9.565, 11.649], [3.854, 6.624, 9.7], [1.404, 5.167, 13.948], [3.351, 7.867, 7.452], [0.69, 3.065, 5.724], [9.98, 10.101, 7.227], [4.397, 5.188, 5.966], [4.78, 10.137, 9.689], [5.858, 9.148, 8.968], [1.582, 3.968, 16.887], [5.934, 4.643, 5.763], [2.359, 10.478, 5.7], [3.961, 5.355, 7.535], [3.424, 9.337, 5.278], [2.252, 0.192, 7.333], [2.692, 1.472, 5.106], [4.458, 0.77, 8.541], [8.807, 7.499, 6.425], [10.143, 7.243, 7.288], [4.354, 6.725, 5.352], [1.457, 9.85, 11.954], [-0.16, 6.776, 12.444], [9.537, 3.433, 9.509], [9.003, 0.622, 8.008], [7.481, 0.161, 7.579], [5.302, 7.923, 11.668], [3.56, 4.366, 22.433], [4.71, 2.615, 22.857], [7.606, 7.93, 18.719], [2.757, 4.951, 15.538], [5.584, 3.92, 14.641], [8.817, 5.529, 16.38], [9.96, 2.624, 22.861], [9.17, 4.149, 17.654], [3.592, 2.579, 18.842], [1.085, 0.832, 17.289], [2.268, 2.622, 22.808], [0.944, 8.556, 17.094], [5.031, 4.366, 21.044], [6.551, 2.533, 19.133], [6.509, 8.14, 16.969], [5.03, 7.868, 21.041], [9.957, 9.624, 22.856], [0.021, 2.653, 17.396], [7.515, 9.622, 22.807], [7.557, 7.872, 20.85], [5.031, 0.869, 21.038], [4.042, 7.856, 17.492], [2.265, 9.619, 22.804], [6.226, 9.582, 19.177], [0.028, 0.393, 13.891], [2.309, 0.874, 20.849], [3.642, 9.659, 19.01], [2.308, 7.873, 20.844], [5.087, 2.705, 16.042], [4.707, 9.618, 22.854], [4.705, 6.116, 22.856], [7.99, 0.715, 14.55], [5.936, 2.135, 11.64], [0.896, 9.624, 21.331], [2.569, 0.876, 18.698], [7.558, 4.37, 20.852], [9.956, 6.121, 22.857], [3.897, 5.061, 17.589], [7.513, 6.125, 22.807], [5.467, 1.958, 13.591], [6.149, 2.618, 21.332], [4.379, 0.976, 15.042], [0.899, 2.625, 21.333], [1.079, 9.641, 19.231], [6.329, 6.253, 18.954], [7.56, 0.874, 20.85], [5.339, 9.8, 15.251], [7.517, 2.622, 22.808], [2.485, 4.255, 18.772], [3.558, 7.867, 22.43], [8.808, 7.871, 22.435], [5.382, 6.337, 17.076], [6.145, 6.118, 21.332], [8.811, 4.371, 22.436], [2.264, 6.123, 22.8], [3.563, 0.868, 22.432], [1.061, 2.709, 19.208], [7.458, 0.818, 18.77], [6.146, 9.62, 21.331], [-0.22, 7.873, 21.045], [9.03, 9.553, 16.344], [3.837, 0.494, 17.004], [9.242, 1.279, 18.116], [3.526, 3.67, 14.06], [8.812, 0.873, 22.436], [2.31, 8.037, 18.679], [-0.219, 0.877, 21.045], [2.309, 4.368, 20.847], [0.894, 6.122, 21.328], [8.918, 6.892, 17.702], [1.437, 8.798, 14.401], [-0.221, 4.372, 21.043], [2.254, 6.789, 15.942], [8.864, 9.515, 18.997], [6.918, 5.118, 16.109], [10.362, 1.292, 11.403], [4.991, 9.574, 17.538], [3.056, 4.05, 12.261], [1.417, 3.735, 11.39], [7.348, 9.766, 15.477], [-0.187, 6.921, 15.195], [6.61, 0.281, 17.041], [6.775, 3.311, 10.025], [7.053, 8.455, 12.228], [9.043, 4.708, 11.631], [7.633, 4.158, 18.999], [10.142, 10.025, 17.742], [5.144, 2.811, 17.902], [7.816, 6.94, 11.604], [1.601, 6.17, 19.116], [7.288, 8.525, 13.976], [9.191, 5.073, 14.177], [0.579, 2.554, 10.367]]}, "run_times": ["melt and quench of 2 cells with the learned potential PET-MAD, 64 runs (165 atoms): 2,270 to 5,485 s each on 4 vCPUs (AMD EPYC, Intel Xeon).", "r²SCAN relaxation, 128 runs (165 atoms): 124 to 843 s each on 16 vCPUs (AMD EPYC, Intel Xeon).", "HSE06 single point, 4 runs (165 atoms): 485 to 1,230 s each on 16 vCPUs (AMD EPYC, Intel Xeon)."]}